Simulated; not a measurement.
{"formula": "NaSb3F10", "space_group": "P6_3", "property": "spin–orbit splittings at the band edges", "method": {"name": "r²SCAN with spin–orbit coupling", "program": "dft", "known_error": "In our tests on 11 semiconductors with no atom heavier than tellurium, r²SCAN's split-off energies were typically 5% under the measured ones (in Carrier and Wei, arXiv:cond-mat/0403409), while its gaps are usually too narrow, and its spin splittings have had only one test against measurement (Sakano et al., arXiv:1205.3005)."}, "notes": ["The bands, and so the gap, were made self-consistent with spin–orbit coupling, with no atom moved.", "Coordinates of k are in the reciprocal axes of the conventional cell.", "The remaining notes are on the crystal's structure and ground state.", "The gap of a halide in r²SCAN is typically 25 to 35% too narrow, by our tests."], "values": {"r²SCAN_gap_without_the_coupling_eV": 5.5, "r²SCAN_gap_with_the_coupling_eV": 5.43, "valence_top_at": "near k = (0, 0, 0.21)", "conduction_bottom_at": "A", "valence_spin_splitting_meV": 2, "conduction_spin_splitting_meV": 0, "conduction_spin_splitting_coefficient_α_eV_Å": "under 0.05"}, "measured": ["Measured: band gap 5.0 eV.", "Measured: optical gap 5.0 eV (at an unstated temperature)."], "structure": {"cell": {"a": 8.226, "c": 7.634}, "sites": [["Na", "2b", "1/3", "2/3", 0], ["Sb", "6c", 0.1193, 0.3398, 0.4137], ["F", "2b", "1/3", "2/3", 0.4231], ["F", "6c", 0.0367, 0.5426, 0.8816], ["F", "6c", 0.1107, 0.8861, 0.8241], ["F", "6c", 0.1922, 0.3951, 0.1691]], "relaxed_in": "r²SCAN", "starting_structure": "a measured one from the Crystallography Open Database"}, "ground_state": {"method": "r²SCAN", "program": "dft", "energy_above_hull_meV_per_atom": 0, "magnetic_order": "none"}, "notes_on_the_results": {"notes": ["Without the coupling, neither edge is a threefold level that lies clear of the other bands, so no split-off energy is given.", "Spins at the valence edge: the band's two branches lie 2.5 meV apart. The edge lies 0.171 Å⁻¹ from Γ, where time reversal makes them meet, and 30 meV higher than the band there. That is more than the splitting, so the edge has been moved by something else, and no linear coefficient describes it.", "Spins at the conduction edge: the band's two branches lie within 1 meV of each other. Near A they have no splitting that is linear in k, or one with a coefficient under 0.05 eV Å. The fit gives about 0.016, which is too small to be resolved here."]}, "run_times": {"this_property": ["r²SCAN+SOC single point with band energies (28 atoms, 3×3×3 k-mesh, with a search for the band edges over many further k-points): 1.7 min on 16 vCPUs (AMD EPYC)."]}}